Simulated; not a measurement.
{"material": "amorphous SiO₂/largely crystalline HfO₂ with an oxide layer of Bi, at 10.9×10¹⁴ cations/cm²", "family": "thinner and thicker dipole layers between amorphous silica and largely crystalline hafnia", "design": {"dopant": "Bi", "codopant": null, "share": 50, "cations": 12}, "added_cations_1e14_per_cm2": {"Bi": 10.88}, "method": "Learned potentials made this structure. NEP89 quenched the two films, and PET-MAD relaxed them, and then, with every mass set to 25 u, melted the middle of the stack at 5000 K, held it at 3200 K for 4.5 ps, cooled it to 1400 K in 9 ps and then to 100 K, and relaxed it. r²SCAN at 500 eV (PAW, Γ point, dipole correction) then relaxed it for up to 12 steps, towards 0.12 eV/Å. Atoms tagged 0 stayed where the potentials put them, and those tagged 2 moved as one body. The undoped stacks' and crystalline oxides' values were calculated beforehand in the DFT code, with the same PAW files. A threshold shift is the vacuum step of a blank, which is the same stack with a layer of HfO₂, less this stack's. The blank's layer has as many cations as this one. What HSE06 adds to the blank is taken from a blank with eight. No cell was tested for whether bonds still join the silica to the hafnia.", "check_against_measurements": "At this dose the method failed its check. With La, Al and Y, mean shifts from the blank were 0.37 V off, where predicting no shift gives 0.29, though the three came out in the measured order. From the stack with no layer, which wasn't the check's zero, they were 0.20 V off. The measured values were interpolated or scaled from other doses, and the other elements and quantities are unchecked at this one. No measured shift was compared for Bi.", "limits": "There is no silicon channel, gate metal or fixed charge, and the layer was put at the interface by hand. The potentials have no explicit long-range electrostatics. PET-MAD's energies favour large dipoles more than r²SCAN's do, so it probably exaggerates differences between layers. The slab's free faces can set its gap. The melt's height is fixed by an assumed volume for each oxide, which the added thickness mostly repeats.", "note": "This is one small glass. Its step scatters from glass to glass by 0.6 to 1.2 V, depending on the layer, so only the mean of many is a prediction. A state's shares are as the DFT code divides it among the atoms, and another division would give other shares.", "zero_of_the_shifts": "The blank only adds HfO₂ to HfO₂, which should shift nothing, yet its vacuum step lies 0.41 ± 0.05 V from that of the stack with no layer, for an unknown cause. So the zero of these shifts is unsure by about that much, and those from the blank were mostly more negative than the measured ones.", "threshold_shift_of_all_cells_V": {"mean": -0.987, "standard_error": 0.062, "cells": 127, "mean_from_the_stack_with_no_layer": -0.577}, "r2SCAN": {"vacuum_step_hafnia_less_silica_eV": -0.174, "slab_gap_eV": 3.504, "highest_filled_state_shares": {"O": 0.95, "Si": 0.0, "Hf": 0.04, "Bi": 0.01}, "lowest_empty_state_shares": {"O": 0.42, "Si": 0.02, "Hf": 0.01, "Bi": 0.55}, "threshold_shift_V": -1.179, "largest_force_left_eV_per_angstrom": 0.105, "dopants": {"Bi": {"effective_coordination_number": 3.7, "oxygen_bond_angstrom": 2.198, "share_of_its_oxygens_on_Si": 0.61, "share_of_its_oxygens_on_Hf": 0.39}}, "Si_O_Si_bridges": 37, "oxygens_on_one_Si": 22, "O_O_bonds": 0}, "structure_from_the_learned_potentials": {"cell_angstrom": [10.5, 10.5, 31.0], "elements": "O O O O Si Si O Si Si Si Si O O Si O O O O Si O O O Si O O O Si Si O Si Si Si Si O O O O Si O O O Si O Si O O O O Si O O O O O O Si Si O Si O O O O O Si O O O O Si O O Hf O O O O O O O O O O O O O O Hf O Hf O Hf O O Hf O O O O O Hf Hf O Hf O O O O O Hf O Hf Hf Hf O Hf O Hf O Hf O O O O O O Hf Hf Hf O Hf O O O Hf Hf Hf O O O O Hf Hf O Bi Bi O Bi O O O O O O O Bi Bi Bi Bi Bi O O Bi O Bi O O O O O Bi O O Bi", "tags": "111001101011111101001001001001000101011101111011100000110100111010100101112111121122211222112212121121212222222112221212121211122212112121121112111111111111111111111111111111", "positions_angstrom": [[1.71, 3.764, 10.91], [9.329, 6.752, 12.23], [0.886, 5.474, 13.379], [1.158, 9.436, 7.208], [10.282, 9.322, 8.014], [4.81, 6.863, 12.632], [3.201, 4.218, 20.218], [3.871, 9.848, 6.522], [8.599, 8.752, 16.92], [7.702, 5.45, 6.473], [3.303, 0.467, 9.212], [4.508, 6.784, 11.037], [0.991, 6.291, 10.76], [5.143, 4.396, 14.512], [3.377, 1.761, 12.418], [1.008, 8.018, 12.904], [6.388, 6.367, 6.274], [1.229, 0.357, 11.705], [8.786, 3.986, 8.866], [4.925, 8.612, 6.352], [10.248, 4.603, 9.186], [4.45, 1.598, 8.843], [5.206, 7.167, 7.035], [7.579, 9.119, 11.446], [5.641, 7.363, 8.6], [8.546, 9.056, 5.434], [2.37, 8.323, 13.724], [4.771, 2.083, 7.33], [7.656, 3.997, 5.739], [1.209, 4.881, 9.895], [1.164, 9.407, 5.596], [3.706, 4.853, 7.93], [9.131, 0.048, 5.837], [4.858, 4.947, 9.116], [3.899, 6.18, 6.994], [8.174, 3.461, 10.278], [9.299, 10.493, 7.466], [9.642, 3.218, 16.005], [6.266, 4.92, 15.644], [2.317, 8.341, 15.353], [9.624, 7.906, 7.553], [6.589, 9.466, 12.686], [2.974, 9.745, 13.268], [8.958, 2.476, 11.347], [3.532, 10.285, 10.648], [0.422, 7.996, 5.188], [1.773, 1.056, 9.218], [6.91, 6.12, 10.581], [5.496, 6.279, 9.833], [3.931, 3.467, 7.098], [6.352, 2.299, 7.198], [4.395, 0.877, 6.287], [0.125, 0.099, 5.13], [2.744, 9.601, 5.337], [7.397, 9.919, 14.019], [0.586, 0.535, 10.222], [9.46, 7.758, 5.918], [0.036, 9.589, 9.595], [7.792, 2.586, 6.544], [8.871, 6.288, 5.697], [5.502, 0.108, 12.377], [7.635, 9.366, 18.134], [5.364, 5.466, 13.253], [8.246, 1.367, 5.555], [2.859, 0.299, 12.05], [8.867, 2.793, 7.756], [7.864, 1.649, 12.219], [2.251, 5.004, 8.629], [7.91, 5.144, 8.079], [0.453, 6.583, 12.298], [3.472, 9.816, 8.11], [9.83, 1.51, 10.346], [1.904, 2.556, 20.486], [0.529, 7.404, 20.012], [1.435, 9.457, 25.867], [5.607, 0.243, 19.862], [8.393, 4.231, 20.284], [3.205, 7.486, 20.238], [5.852, 4.376, 20.205], [6.677, 5.959, 25.87], [8.378, 9.486, 22.114], [8.456, 7.664, 20.227], [1.749, 7.707, 24.05], [9.492, 9.462, 25.817], [9.489, 5.966, 25.824], [5.428, 0.48, 16.828], [3.307, 9.869, 17.898], [5.53, 0.709, 25.438], [4.28, 4.216, 23.857], [8.121, 5.962, 24.348], [5.925, 7.717, 20.197], [4.558, 7.7, 21.745], [4.279, 0.709, 23.852], [7.005, 4.211, 24.054], [7.097, 6.026, 20.544], [7.004, 0.71, 24.054], [3.143, 5.893, 22.215], [4.235, 5.969, 25.815], [8.414, 5.974, 22.205], [0.531, 1.057, 19.747], [5.533, 4.211, 25.442], [4.565, 0.596, 21.767], [7.003, 7.711, 24.056], [4.508, 4.23, 21.768], [1.752, 0.709, 24.05], [9.532, 0.711, 23.864], [9.491, 2.46, 25.819], [6.678, 9.461, 25.87], [1.75, 4.213, 24.044], [2.867, 9.458, 24.334], [4.236, 9.462, 25.807], [9.69, 0.752, 21.618], [4.34, 1.081, 18.459], [0.287, 0.709, 25.445], [9.531, 4.213, 23.865], [5.529, 7.71, 25.442], [0.416, 2.384, 21.93], [0.288, 4.21, 25.446], [3.698, 4.465, 15.207], [0.285, 7.708, 25.448], [0.342, 9.51, 21.667], [1.434, 5.956, 25.868], [8.194, 0.829, 20.16], [1.434, 2.463, 25.861], [5.656, 2.374, 21.763], [3.123, 2.527, 22.208], [7.114, 2.64, 20.413], [2.87, 5.961, 24.337], [8.12, 9.461, 24.346], [4.237, 2.462, 25.806], [9.801, 4.192, 21.767], [6.678, 2.46, 25.866], [5.669, 5.985, 22.06], [3.163, 9.443, 22.103], [8.122, 2.46, 24.344], [9.801, 7.688, 21.742], [2.869, 2.462, 24.332], [5.742, 9.452, 22.008], [8.38, 2.464, 22.182], [9.532, 7.708, 23.864], [0.453, 5.946, 22.011], [1.918, 5.869, 20.505], [7.131, 9.37, 20.394], [4.279, 7.709, 23.854], [7.989, 5.993, 14.808], [2.33, 5.985, 16.152], [1.568, 5.837, 18.168], [8.467, 7.518, 10.469], [5.566, 2.953, 13.947], [9.756, 2.699, 17.573], [9.031, 10.141, 16.135], [2.591, 2.27, 18.249], [9.886, 3.154, 12.468], [8.4, 2.328, 15.315], [7.763, 7.671, 16.012], [1.942, 9.314, 20.152], [1.424, 3.429, 13.044], [7.424, 1.034, 17.313], [9.934, 6.197, 18.43], [5.411, 4.92, 17.862], [0.649, 4.207, 20.184], [3.403, 7.119, 13.376], [5.539, 2.157, 12.004], [6.056, 2.465, 18.542], [4.323, 8.874, 16.374], [9.308, 4.838, 16.038], [5.829, 8.044, 13.073], [9.965, 8.028, 17.41], [4.104, 6.79, 17.044], [3.231, 0.898, 20.266], [9.036, 0.685, 14.038], [7.082, 5.905, 18.417], [0.53, 2.786, 15.317], [0.844, 1.248, 17.569]]}, "structure_after_r2SCAN": {"cell_angstrom": [10.5, 10.5, 31.0], "elements": "O O O O Si Si O Si Si Si Si O O Si O O O O Si O O O Si O O O Si Si O Si Si Si Si O O O O Si O O O Si O Si O O O O Si O O O O O O Si Si O Si O O O O O Si O O O O Si O O Hf O O O O O O O O O O O O O O Hf O Hf O Hf O O Hf O O O O O Hf Hf O Hf O O O O O Hf O Hf Hf Hf O Hf O Hf O Hf O O O O O O Hf Hf Hf O Hf O O O Hf Hf Hf O O O O Hf Hf O Bi Bi O Bi O O O O O O O Bi Bi Bi Bi Bi O O Bi O Bi O O O O O Bi O O Bi", "tags": "111001101011111101001001001001000101011101111011100000110100111010100101112111121122211222112212121121212222222112221212121211122212112121121112111111111111111111111111111111", "positions_angstrom": [[1.686, 3.696, 10.844], [9.299, 6.73, 12.155], [0.8, 5.418, 13.343], [1.158, 9.436, 7.208], [10.282, 9.322, 8.014], [4.766, 6.726, 12.54], [3.251, 3.932, 19.946], [3.871, 9.848, 6.522], [8.654, 8.44, 16.663], [7.702, 5.45, 6.473], [3.307, 0.464, 9.208], [4.452, 6.716, 10.949], [0.997, 6.249, 10.747], [5.124, 4.219, 14.358], [3.392, 1.701, 12.415], [0.975, 7.966, 12.864], [6.388, 6.367, 6.274], [1.227, 0.34, 11.686], [8.786, 3.986, 8.866], [4.925, 8.612, 6.352], [10.236, 4.615, 9.171], [4.45, 1.598, 8.843], [5.206, 7.167, 7.035], [7.448, 9.012, 11.234], [5.641, 7.363, 8.6], [8.546, 9.056, 5.434], [2.352, 8.238, 13.667], [4.771, 2.083, 7.33], [7.656, 3.997, 5.739], [1.203, 4.853, 9.876], [1.164, 9.407, 5.596], [3.706, 4.853, 7.93], [9.131, 0.048, 5.837], [4.887, 4.912, 9.069], [3.899, 6.18, 6.994], [8.159, 3.433, 10.256], [9.299, 10.493, 7.466], [9.664, 2.951, 15.814], [6.256, 4.77, 15.449], [2.335, 8.218, 15.284], [9.624, 7.906, 7.553], [6.57, 9.289, 12.575], [2.947, 9.666, 13.225], [8.947, 2.422, 11.302], [3.529, 10.262, 10.631], [0.422, 7.996, 5.188], [1.778, 1.044, 9.2], [6.893, 6.053, 10.559], [5.495, 6.244, 9.797], [3.931, 3.467, 7.098], [6.352, 2.299, 7.198], [4.395, 0.877, 6.287], [0.125, 0.099, 5.13], [2.744, 9.601, 5.337], [7.481, 9.668, 13.849], [0.596, 0.522, 10.201], [9.46, 7.758, 5.918], [0.042, 9.57, 9.593], [7.792, 2.586, 6.544], [8.871, 6.288, 5.697], [5.478, -0.046, 12.382], [7.697, 9.03, 17.889], [5.256, 5.273, 13.075], [8.246, 1.367, 5.555], [2.857, 0.252, 12.041], [8.867, 2.793, 7.756], [7.878, 1.512, 12.112], [2.251, 5.004, 8.629], [7.91, 5.144, 8.079], [0.417, 6.54, 12.261], [3.472, 9.816, 8.11], [9.848, 1.505, 10.284], [1.95, 2.276, 20.229], [0.547, 7.096, 19.747], [1.471, 9.166, 25.6], [5.663, -0.028, 19.596], [8.434, 3.941, 20.036], [3.227, 7.208, 19.982], [5.896, 4.09, 19.967], [6.713, 5.668, 25.603], [8.424, 9.194, 21.847], [8.495, 7.371, 19.974], [1.785, 7.416, 23.784], [9.529, 9.171, 25.551], [9.525, 5.675, 25.558], [5.552, 0.218, 16.583], [3.412, 9.633, 17.628], [5.566, 0.418, 25.172], [4.316, 3.926, 23.59], [8.158, 5.672, 24.081], [5.954, 7.431, 19.939], [4.592, 7.414, 21.484], [4.316, 0.418, 23.586], [7.041, 3.92, 23.788], [7.136, 5.745, 20.308], [7.04, 0.42, 23.787], [3.183, 5.6, 21.946], [4.272, 5.678, 25.549], [8.46, 5.687, 21.941], [0.572, 0.783, 19.472], [5.57, 3.92, 25.175], [4.605, 0.304, 21.508], [7.04, 7.42, 23.79], [4.54, 3.944, 21.514], [1.789, 0.418, 23.783], [9.568, 0.42, 23.597], [9.527, 2.17, 25.552], [6.714, 9.17, 25.603], [1.786, 3.922, 23.778], [2.904, 9.168, 24.067], [4.272, 9.171, 25.54], [9.736, 0.461, 21.359], [4.412, 0.83, 18.196], [0.323, 0.418, 25.178], [9.567, 3.922, 23.598], [5.565, 7.419, 25.176], [0.458, 2.088, 21.673], [0.324, 3.919, 25.179], [3.683, 4.23, 15.062], [0.321, 7.417, 25.182], [0.39, 9.222, 21.386], [1.47, 5.665, 25.602], [8.237, 0.535, 19.899], [1.47, 2.172, 25.595], [5.689, 2.082, 21.512], [3.154, 2.247, 21.94], [7.154, 2.356, 20.18], [2.906, 5.67, 24.07], [8.156, 9.17, 24.08], [4.273, 2.171, 25.54], [9.845, 3.903, 21.513], [6.714, 2.17, 25.599], [5.708, 5.706, 21.809], [3.202, 9.162, 21.829], [8.158, 2.17, 24.078], [9.841, 7.399, 21.487], [2.905, 2.171, 24.065], [5.783, 9.167, 21.745], [8.42, 2.172, 21.913], [9.568, 7.417, 23.597], [0.499, 5.66, 21.764], [1.956, 5.578, 20.251], [7.172, 9.072, 20.138], [4.315, 7.418, 23.588], [8.024, 5.704, 14.574], [2.353, 5.811, 15.993], [1.606, 5.532, 17.96], [8.448, 7.434, 10.371], [5.642, 2.79, 13.839], [9.868, 2.449, 17.365], [9.118, 9.848, 15.926], [2.648, 1.999, 17.981], [9.846, 3.134, 12.414], [8.414, 2.043, 15.178], [7.799, 7.4, 15.731], [1.978, 9.022, 19.867], [1.398, 3.372, 12.993], [7.521, 0.724, 17.165], [9.951, 5.873, 18.199], [5.456, 4.634, 17.657], [0.686, 3.918, 19.937], [3.37, 7.031, 13.281], [5.574, 1.983, 11.93], [6.111, 2.219, 18.288], [4.439, 8.612, 16.146], [9.314, 4.559, 15.845], [5.837, 7.857, 12.974], [10.006, 7.67, 17.118], [4.141, 6.559, 16.853], [3.281, 0.622, 19.997], [9.098, 0.438, 13.895], [7.137, 5.609, 18.188], [0.521, 2.52, 15.052], [0.916, 0.963, 17.332]]}, "run_times": ["melt and quench of 2 cells with the learned potential PET-MAD, 64 runs (174 atoms): 2,103 to 5,799 s each on 4 vCPUs (AMD EPYC, Intel Xeon).", "r²SCAN relaxation, 127 runs (174 atoms): 125 to 728 s each on 16 vCPUs (AMD EPYC, Intel Xeon).", "HSE06 single point, 4 runs (174 atoms): 515 to 901 s each on 16 vCPUs (AMD EPYC)."]}